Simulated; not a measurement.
{"formula": "HoMnSi", "space_group": "Pnma", "property": "surface energy and work function", "of": {"face": "(1 0 1)", "termination": "HoSi, with Ho at 0.19 Å beneath it as cut"}, "method": {"name": "r²SCAN on a slab", "program": "our DFT code", "known_error": "In our r²SCAN tests on four faces of Fe and Ni, work functions were 0.25 to 1.0 eV too low, and Fe's mean surface energy matched measurement; other magnets' are untested."}, "notes": ["The slab was started in the crystal's magnetic order, and no other was tried at the face.", "The surface stress is rough: in our test on one face of a metal, it went from 0.8 to 1.9 N/m with the mesh and the thickness.", "The moments are sizes, for each element's outermost atoms, however deep those lie. Each is within a sphere whose radius is about 0.4 of its atom's shortest bond, so a change in that bond at the face changes the value by that alone.", "The cut breaks 13.9 Ho–Ho (3.57 to 3.62 Å), 13.9 Ho–Mn (3.24 to 3.25 Å), 13.9 Ho–Si (2.95 to 2.97 Å) and 4.6 Mn–Si (2.72 Å) bonds per nm², for the two new faces together.", "The slab is bare and stoichiometric. A learned potential (PET-OMat) chose its cut and starting positions, from which r²SCAN relaxed it. A reconstruction may have been missed, and no other thickness was tried.", "The remaining notes are on the crystal's structure and ground state.", "Ho is calculated as trivalent, with its 4f electrons held in the core, so their moment and levels are left out. Its PAW file is pslibrary's, regenerated with an added f projector that was set by agreement with VASP.", "r²SCAN can give a metal moments that are too large, or that the real one lacks, and can choose the wrong order.", "r²SCAN's large moments on Mn made several metals' volumes over 5% too large in our tests."], "caution": "The crystal's structure or ground state is in some doubt; see the notes after the results.", "values": {"surface_energy_J_per_m2": 1.37, "work_function_eV": 3.14, "tensile_surface_stress_averaged_over_directions_N_per_m": 0.8, "outer_atoms_move_out_from_slab_middle_A": {"Si": -0.16, "Ho": -0.11}, "moment_within_spheres_of_topmost_atoms_μB": {"Mn": 3.62}, "their_moment_within_spheres_in_the_crystal_μB": {"Mn": 3.59}}, "structure": {"cell": {"a": 6.927, "b": 4.102, "c": 7.91}, "sites": [["Ho", "4c", 0.0179, 0.25, 0.1842], ["Mn", "4c", 0.1455, 0.25, 0.5628], ["Si", "4c", 0.2786, 0.25, 0.8857]], "relaxed_in": "r²SCAN", "starting_structure": "a calculated one from the Materials Project", "slab": {"atoms": 24, "thickness_A": 10.4, "surface_cell": {"a": 4.1, "b": 10.51, "gamma": 90.0}}}, "ground_state": {"method": "r²SCAN", "program": "our DFT code", "energy_above_hull_meV_per_atom": 0, "magnetic_order_without_4f_moments": "antiferromagnetic"}, "notes_on_the_results": {"notes": ["The remaining notes are on the crystal's structure and ground state.", "Learned potentials relaxed some other structures of this formula and put them higher, and DFT didn't calculate them, so one may still be lower."]}, "run_times": {"this_property": ["The learned potential PET-OMat, first guess at the structure, which DFT may not use (12 atoms): 11 s on 4 vCPUs (AMD EPYC).", "The learned potential PET-OMat, screening and relaxations of candidate slabs, 3 runs (at most 96 atoms): from 46 s (1 face) to 4.3 min (13 faces) on 16 vCPUs (AMD EPYC), summing to 5.9 min.", "Our DFT code, r²SCAN relaxation in a fixed cell, 4 runs (24 atoms, spin-polarised, cell with vacuum): from 96 s (36 k-points, 6 steps) to 2.6 min (45 k-points, 6 steps) on 16 vCPUs (AMD EPYC), summing to 7.8 min.", "Our DFT code, r²SCAN single point, 7 runs (spin-polarised): from 79 s (12 atoms, 1,008 k-points) to 4.4 min (24 atoms, 98 k-points, cell with vacuum) on 16 vCPUs (AMD EPYC), summing to 19 min.", "Together these used 8.8 vCPU-hours.", "These runs were for 4 cuts of its faces together."]}}